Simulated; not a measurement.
{"material": "amorphous Hf₅₀W₂₇Ba₂₃ oxide", "nominal_atomic_percent": {"Ba": 7.57, "Hf": 16.45, "O": 67.11, "W": 8.88}, "how_its_cells_were_made": "The learned potential PET-MAD-S 1.6 cooled 6 melts of about 101 atoms (starting temperature 4400 to 4500 K) at 98 to 99 K/ps, with its pressure corrected to DFT's, to 45% of their starting temperature, and then to 300 K in a few ps. VASP, in r²SCAN+rVV10 without spin, then relaxed each glass's atoms and volume at 0 K. Springs kept the hot anions from pairing. So fast a quench leaves more disorder than a real glass has, and the composition may really crystallise or unmix.", "cell": "Number 4 of 6. One cell's values scatter about the glass's.", "atoms_in_the_cell": {"Ba": 8, "Hf": 17, "O": 69, "W": 9}, "structure": {"method": "A learned potential's quench, last relaxed in r²SCAN+rVV10 by our DFT code.", "cubic_cell_side_angstrom": 11.753, "positions_angstrom": {"Ba": [[4.79, 8.49, 6.5], [7.27, 11.42, 8.67], [8.44, 5.47, 0.97], [7.43, 1.62, 2.22], [3.39, 0.92, 10.75], [5.6, 4.14, 6.66], [0.02, 3.86, 10.21], [11.42, 11.31, 8.2]], "Hf": [[10.19, 6.37, 5.33], [4.69, 7.42, 0.96], [0.41, 7.34, 8.05], [10.75, 0.32, 3.83], [8.63, 8.57, 7.06], [5.05, 5.13, 3.08], [1.92, 4.77, 1.48], [2.58, 2.46, 4.08], [6.67, 6.78, 9.6], [0.05, 9.54, 5.27], [7.79, 10.29, 4.57], [2.38, 8.0, 3.18], [7.27, 7.25, 3.79], [10.28, 8.36, 2.66], [0.82, 7.85, 0.2], [4.21, 4.34, 11.1], [9.63, 8.56, 10.42]], "O": [[1.83, 9.22, 4.62], [3.84, 10.93, 6.42], [9.56, 9.56, 5.56], [8.79, 0.22, 4.07], [8.41, 9.06, 3.03], [6.09, 5.81, 4.62], [7.07, 11.49, 0.49], [5.45, 9.41, 1.38], [3.71, 4.25, 4.49], [10.64, 2.11, 5.37], [1.15, 3.83, 4.77], [7.22, 4.86, 8.81], [0.75, 5.88, 0.19], [2.39, 3.62, 11.51], [3.51, 6.3, 10.5], [6.11, 11.31, 3.53], [5.21, 10.67, 10.4], [6.15, 5.17, 11.01], [4.86, 1.04, 8.31], [10.28, 7.07, 7.29], [9.52, 9.46, 8.61], [10.94, 0.32, 1.6], [6.44, 6.58, 1.99], [4.46, 0.33, 1.25], [0.5, 1.06, 10.85], [0.58, 8.03, 2.16], [11.0, 10.15, 3.34], [7.3, 10.16, 6.53], [10.32, 4.52, 4.65], [8.58, 6.89, 10.36], [3.54, 0.66, 3.77], [7.24, 2.26, 8.86], [7.98, 3.11, 6.14], [10.36, 8.24, 0.58], [4.26, 7.27, 2.91], [11.68, 11.5, 5.52], [1.03, 10.18, 0.15], [5.82, 7.96, 11.05], [3.96, 5.37, 1.16], [1.29, 5.57, 8.88], [10.33, 3.56, 7.89], [3.35, 2.07, 6.06], [7.01, 8.07, 8.17], [2.75, 7.94, 0.81], [4.96, 6.38, 8.24], [2.12, 0.55, 8.34], [0.02, 4.13, 2.16], [2.76, 3.13, 2.3], [0.44, 9.12, 7.21], [7.86, 9.51, 10.79], [8.32, 7.03, 5.63], [3.0, 7.05, 5.11], [3.78, 4.13, 9.12], [3.0, 5.06, 6.85], [9.32, 0.92, 7.56], [3.32, 9.86, 2.72], [10.27, 10.78, 10.81], [6.33, 8.79, 4.51], [1.9, 5.86, 3.26], [6.23, 3.79, 2.43], [9.91, 2.38, 2.91], [11.2, 7.73, 4.42], [5.5, 2.73, 10.89], [2.56, 7.56, 8.04], [0.63, 6.08, 6.09], [9.25, 6.6, 3.18], [11.66, 7.98, 9.95], [0.65, 1.74, 3.58], [8.46, 3.37, 11.13]], "W": [[11.24, 3.3, 3.66], [11.56, 11.47, 0.06], [7.04, 3.51, 10.07], [3.18, 5.95, 8.74], [9.51, 2.49, 6.75], [6.32, 10.02, 11.62], [2.18, 5.47, 5.28], [3.51, 0.69, 7.22], [4.44, 11.22, 2.77]]}}, "density": {"method": "The volume that VASP's r²SCAN+rVV10 gave after the learned potential's quench.", "known_error": "It was 4% from the measured density (root mean square) in 45 oxide glasses and dense films.", "g_per_cm3": 7.05}, "thermal_conductivity": {"method": "Calculated by the harmonic theory of Allen and Feldman, in r²SCAN+rVV10 without spin, by our plane-wave PAW DFT code. That relaxed the cell's atoms again at its volume, to 0.003 eV/Å, and found its force constants by perturbation theory, at 500 eV and Γ. They were interpolated to 4×4×4 wavevectors, with the long-ranged forces of the Born charges. A mode's diffusivity sums its couplings to the others by the heat flux, and we gave that sum's delta function a Gaussian's standard deviation of 0.96 meV, which is four spacings of the lower half of the modes. The modes have Bose–Einstein statistics, and the structure is frozen at every temperature. Anharmonicity, the long free paths of sound waves, any electrons' heat and a film's interfaces are left out.", "known_error": "It usually reads low, and it failed its check on films. For about 55 bulk oxide glasses at room temperature, it gave a median 0.8 of the measured value, and 0.65 to 1.1 for eight in ten. About a quarter of those were measured as diffusivities, which we multiplied by our own heat capacities. For 19 oxide and nitride films the median was 0.8 too, but that range was 0.5 to 1.6, and it predicted the changes between one laboratory's films no better than assuming none. In–Zn and In–Ga–Zn oxides read 0.45 to 0.75, and no oxide of Hf or Zr could be checked. Other temperatures are nearly unchecked, and the cold values can be much lower still, as Si₃N₄'s was at 100 K.", "at_300_k_w_per_m_k": 0.504, "along_x_y_and_z_at_300_k_w_per_m_k": [0.507, 0.467, 0.536], "by_temperature_w_per_m_k": {"100 K": 0.295, "150 K": 0.374, "200 K": 0.431, "250 K": 0.473, "300 K": 0.504, "400 K": 0.543, "500 K": 0.566, "600 K": 0.58}}, "dielectric_response": {"method": "Perturbation theory in r²SCAN+rVV10 by our DFT code, on a shifted 2×2×2 mesh, with the ions' part from the harmonic modes at Γ. One soft mode can dominate that part in a cell.", "known_error": "These weren't themselves checked against measurements. In 356 oxide cells both constants were a median 2% above those of a method in VASP, whose static constant erred by about 25% against measured oxides. That one was 1.6 to 1.8 times too high for five of nine films with much La or Zr, and only 0.4 to 0.6 of the four highest measured constants, those of Nb₂O₅, SrTa₂O₆, LaLuO₃ and a bismuth borate.", "electronic_dielectric_constant": 3.63, "static_dielectric_constant": 15.1, "mean_born_charges_e": {"Ba": 2.9, "Hf": 4.85, "O": -2.18, "W": 4.99}}, "run_times": ["r²SCAN+rVV10 relaxation, perturbation theory with a field and Allen–Feldman sums in our DFT code (103 atoms): 1,001 s on 16 vCPUs (AMD EPYC)."]}